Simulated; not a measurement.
{"formula": "Cs3Rb2Cl3F2", "space_group": "I4/mmm", "property": "spin–orbit splittings at the band edges", "method": {"name": "r²SCAN with spin–orbit coupling", "program": "dft", "known_error": "In our tests on 11 semiconductors with no atom heavier than tellurium, r²SCAN's split-off energies were typically 5% under the measured ones (in Carrier and Wei, arXiv:cond-mat/0403409), while its gaps are usually too narrow, and its spin splittings have had only one test against measurement (Sakano et al., arXiv:1205.3005)."}, "notes": ["The bands, and so the gap, were made self-consistent with spin–orbit coupling, with no atom moved.", "The crystal has an inversion, which with time reversal keeps every level twofold, so no band's spins are split.", "The remaining notes are on the crystal's structure and ground state.", "The gap of a halide in r²SCAN+rVV10 is typically 25 to 35% too narrow, by our tests."], "structure": {"cell": {"a": 5.037, "c": 27.771}, "sites": [["Cs", "2a", 0, 0, 0], ["Cs", "4e", 0, 0, 0.3787], ["Rb", "4d", 0, 0.5, 0.25], ["Cl", "2b", 0, 0, 0.5], ["Cl", "4e", 0, 0, 0.1332], ["F", "4e", 0, 0, 0.2802]], "relaxed_in": "r²SCAN+rVV10", "starting_structure": "a calculated one from the Alexandria database"}, "values": {"r²SCAN_gap_without_the_coupling_eV": 5.21, "r²SCAN_gap_with_the_coupling_eV": 5.15, "valence_top_at": "Γ", "conduction_bottom_at": "Γ", "valence_spin_splitting_meV": 0, "valence_spin_splitting_coefficient_α_eV_Å": 0, "conduction_spin_splitting_meV": 0, "conduction_spin_splitting_coefficient_α_eV_Å": 0}, "ground_state": {"method": "r²SCAN+rVV10", "program": "dft", "energy_above_hull_meV_per_atom": 76, "magnetic_order": "none"}, "notes_on_the_results": {"notes": ["Without the coupling, neither edge is a threefold level that lies clear of the other bands, so no split-off energy is given."]}, "run_times": {"this_property": ["r²SCAN single point, 2 runs (10 atoms): 5 s (25 k-points) and 15 s (128 k-points) on 4 vCPUs (Intel Xeon).", "r²SCAN single point with band energies, 2 runs (10 atoms, 25 k-points): 12 s (bands at 11 k-points) and 14 s (bands at 31 k-points) on 4 vCPUs (Intel Xeon).", "r²SCAN+SOC single point with band energies (10 atoms, 25 k-points, with a search for the band edges over many further k-points): 13 s on 16 vCPUs (Intel Xeon).", "Together these used 6.5 vCPU-minutes."]}}